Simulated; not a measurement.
{"formula": "Gd2B4O9", "space_group": "P-1", "property": "altermagnetism and spin splitting", "method": {"name": "r²SCAN", "program": "dft", "known_error": "Its classing of a given order agreed with a second analysis for all 137 antiferromagnets in our tests, so it is as sure as the calculated order and structure."}, "notes": ["These values belong to the calculated collinear order, which may well not be the real one, and another order would have others.", "The remaining notes are on the crystal's structure and ground state.", "The measured crystal that matches it was made under high pressure, and may be only metastable at normal pressure.", "The gap in r²SCAN is typically 20 to 30% too narrow, by our tests.", "r²SCAN can choose the wrong magnetic order, or give one to a crystal that really has none."], "caution": "The crystal's structure or ground state is in some doubt; see the notes after the results.", "structure": {"cell": {"a": 6.2, "b": 6.482, "c": 7.522, "alpha": 102.28, "beta": 97.06, "gamma": 102.55}, "sites": [["Gd", "2i", 0.0475, 0.0917, 0.2847], ["Gd", "2i", 0.3868, 0.6774, 0.3586], ["B", "2i", 0.1264, 0.3566, 0.6527], ["B", "2i", 0.1617, 0.6786, 0.9256], ["B", "2i", 0.2296, 0.3345, 0.981], ["B", "2i", 0.4949, 0.1487, 0.188], ["O", "2i", 0.0051, 0.7855, 0.0177], ["O", "2i", 0.0412, 0.5359, 0.7485], ["O", "2i", 0.0768, 0.8159, 0.4425], ["O", "2i", 0.2615, 0.2642, 0.7908], ["O", "2i", 0.2728, 0.5691, 0.0388], ["O", "2i", 0.2787, 0.4062, 0.5255], ["O", "2i", 0.3135, 0.864, 0.8805], ["O", "2i", 0.3604, 0.2818, 0.1401], ["O", "2i", 0.4337, 0.0482, 0.3226]], "relaxed_in": "r²SCAN", "starting_structure": "a measured one from the Crystallography Open Database"}, "values": {"is_altermagnet": false, "largest_spin_moment_within_a_sphere_μB": 6.88}, "ground_state": {"method": "r²SCAN", "program": "dft", "energy_above_hull_meV_per_atom": 0, "magnetic_order": "antiferromagnetic", "kind_of_order_is_decided_in_this_method": false}, "notes_on_the_results": {"notes": ["In the calculated order, spins are opposed in all of the Gd1–Gd1 pairs at 3.75 Å and in all of the Gd1–Gd2 pairs at 3.81 Å. An element's sites are numbered as they come in the structure. The real crystal's pattern can be another.", "It isn't an altermagnet, since an inversion takes one spin's atoms to the other's, which makes the two spins' bands the same at every k-point. None of the orders that were searched is one.", "The remaining notes are on the crystal's structure and ground state.", "The magnetic order is undecided, since the lowest states are too close to rank with confidence.", "The gap depends on the order: in r²SCAN and on the same k-points, another state, with a net moment of 7.0 μB per formula unit, has a gap that is 0.05 eV narrower."]}}